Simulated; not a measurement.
{"material": "amorphous Al₇₂Hf₂₈ oxide", "family": "amorphous high-κ oxides", "design": {"base": "Al", "second": "Hf", "second_percent": 28, "third": null, "third_percent": 0, "fourth": null, "fourth_percent": 0, "nitrogen": 0}, "nominal_atomic_percent": {"Al": 27.27, "Hf": 10.61, "O": 62.12}, "method": "One cell of this glass, which learned potentials quenched from the melt and DFT then relaxed. One cell's values scatter about the glass's. Springs kept the hot anions from pairing. So fast a quench leaves more disorder than a real glass has, and the composition may really crystallise or unmix. VASP then calculated the cells in r²SCAN+rVV10 at one k-point, without spin. A cell counts as relaxed if no force is over 0.15 eV/Å. A learned potential proposes how the ions follow a strain or a field, and directions in which it slides are pinned. That can leave one cell's modulus a fifth too high. The moduli are Voigt's averages, an upper bound. Neighbours are counted within 1.32 times the cation's usual distance to its three nearest anions, and their means are over the cations. The mean bond length averages each kind of bond's median. The formation energy is from the elements' crystals and molecules, whose runs had their own cutoff and k-meshes, with no correction. The electrons' responses are plain r²SCAN's. The spectrum is of independent electrons on a finer mesh, with the empty bands raised by HSE06's shift. Tauc's line is fitted where α is 30,000 to 200,000 per cm, and no gap is given where it ends well below the cells' lowest transitions. The index is at 633 nm, from ε∞ in a finite field, with that spectrum's dispersion.", "check_against_measurements": {"summary": "Against measurements on dense films and bulk glasses of oxides and oxynitrides, this method's mean error, and its root-mean-square error in a change, were: density 1% low and 5% (45 cases); Young's modulus 18% low and 21% (29 cases); index 1% high and 3% (34 cases); dielectric constant κ 3% low and 37% (76 cases); Tauc gap 13% low and 23% (31 cases, and 1 with no value). Over amorphous materials of all sorts, they were 1% high and 2% for 50 bond lengths, and 1% high and 13% for 53 coordination numbers. No formation energy or thermal conductivity was compared.", "properties": {"density": {"bar": "met", "least_change_taken_as_resolved": "12%"}, "Young's modulus": {"bar": "missed, with an error in a change of 21% (23% among films), against a bar of 11% and 64% for predicting no change", "least_change_taken_as_resolved": "26%"}, "refractive index": {"bar": "missed, with an error in a change of 4.1% among films, against a bar of 3.5% and 19% for predicting no change", "least_change_taken_as_resolved": "7%"}, "dielectric constant κ": {"bar": "missed, with an error in a change of 37% (45% among films), against a bar of 15% and 90% for predicting no change", "least_change_taken_as_resolved": "57%"}, "Tauc gap": {"bar": "missed, with an error in a change of 23%, against a bar of 9% and 39% for predicting no change", "least_change_taken_as_resolved": "26%"}, "mean bond length": {"bar": "missed, with an error in a change of 2.7% among films, against a bar of 2% and 22% for predicting no change", "least_change_taken_as_resolved": "4%"}, "mean coordination number": {"bar": "missed, with an error in a change of 13% (15% among films), against a bar of 10% and 69% for predicting no change", "least_change_taken_as_resolved": "17%"}}}, "atoms_in_the_cell": {"Al": 28, "Hf": 11, "O": 64}, "density_g_per_cm3": 5.463, "youngs_modulus_gpa": 167.059, "mean_coordination": 5.154, "mean_bond_length_angstrom": 1.92, "formation_energy_ev_per_atom": -3.385, "static_dielectric_constant": 11.558, "refractive_index": 1.827, "tauc_gap_ev": 5.774, "bulk_modulus_gpa": 147.726, "shear_modulus_gpa": 63.689, "electronic_dielectric_constant": 3.271, "hse06_gap_between_levels_at_gamma_ev": 5.783, "failures": [], "structure_from_the_learned_potential": {"cubic_cell_side_angstrom": 10.439, "positions_angstrom": {"Al": [[3.76, 8.615, 4.321], [4.844, 9.372, 6.704], [9.716, 7.522, 9.614], [7.598, 9.474, 8.26], [3.489, 1.384, 4.689], [2.059, 8.144, 7.757], [5.083, 7.862, 8.901], [5.929, 1.904, 1.152], [3.378, 0.948, 10.203], [9.003, 1.3, 6.717], [0.324, 4.722, 3.758], [6.489, 9.6, 2.956], [0.692, 10.01, 4.896], [4.564, 8.484, 1.231], [7.537, 9.718, 0.457], [5.456, 3.552, 3.681], [8.153, 8.887, 5.363], [4.904, 4.943, 7.96], [5.949, 1.763, 8.546], [8.28, 3.342, 5.019], [0.831, 2.733, 5.992], [1.039, 4.433, 8.3], [3.162, 2.749, 7.579], [2.032, 8.863, 0.189], [2.941, 6.107, 10.321], [4.307, 5.815, 2.685], [8.415, 3.364, 2.279], [6.204, 1.0, 5.485]], "Hf": [[6.497, 6.438, 5.859], [10.287, 7.099, 6.241], [8.759, 2.01, 9.931], [2.793, 3.289, 2.056], [10.17, 4.948, 0.502], [7.242, 6.637, 2.488], [8.41, 4.617, 7.877], [1.173, 0.591, 7.973], [2.935, 5.431, 5.495], [1.335, 7.553, 2.694], [0.408, 0.752, 1.677]], "O": [[5.409, 6.87, 1.726], [3.512, 9.81, 0.503], [1.547, 5.004, 9.895], [1.983, 6.964, 6.378], [8.413, 8.694, 9.631], [3.783, 8.711, 7.951], [9.537, 3.522, 3.77], [9.866, 2.807, 1.231], [6.593, 5.599, 7.881], [3.07, 1.203, 8.5], [2.179, 1.893, 0.712], [1.264, 2.748, 7.798], [9.664, 1.066, 8.372], [8.959, 5.929, 9.5], [2.643, 2.139, 5.992], [0.067, 7.006, 0.817], [4.399, 6.193, 9.181], [1.576, 9.561, 6.69], [1.142, 4.701, 2.211], [7.383, 7.534, 4.261], [7.453, 2.858, 8.491], [7.181, 0.447, 9.356], [3.714, 4.341, 3.762], [4.792, 9.078, 2.905], [5.008, 1.656, 10.127], [9.876, 8.78, 5.024], [1.971, 8.973, 4.046], [2.188, 7.543, 9.444], [9.512, 3.107, 6.441], [0.001, 0.474, 3.478], [1.015, 9.247, 1.63], [0.223, 1.021, 5.944], [9.827, 3.695, 9.273], [7.629, 1.888, 5.774], [6.504, 0.338, 1.663], [3.599, 5.024, 1.206], [7.381, 2.817, 0.863], [1.217, 10.095, 9.667], [4.928, 7.932, 5.53], [4.785, 5.307, 6.188], [7.181, 3.134, 3.536], [8.534, 5.164, 1.883], [3.193, 6.821, 3.757], [7.575, 8.572, 1.927], [9.099, 0.365, 0.746], [10.331, 5.342, 7.263], [2.783, 4.588, 7.5], [2.913, 7.502, 1.271], [1.33, 4.201, 5.102], [6.918, 10.051, 4.58], [4.033, 10.211, 5.235], [5.73, 8.632, 10.326], [7.773, 4.844, 5.774], [8.289, 7.377, 6.506], [5.624, 0.586, 7.126], [6.232, 8.48, 7.669], [5.914, 5.408, 3.647], [8.308, 10.036, 6.769], [0.142, 7.914, 8.077], [0.228, 6.447, 4.102], [4.853, 3.163, 7.996], [5.092, 2.133, 4.734], [4.841, 2.81, 2.144], [2.475, 1.765, 3.331]]}}, "structure_relaxed_by_dft": {"cubic_cell_side_angstrom": 10.439, "positions_angstrom": {"Al": [[3.76, 8.615, 4.317], [4.842, 9.37, 6.702], [9.718, 7.529, 9.614], [7.596, 9.471, 8.26], [3.484, 1.385, 4.689], [2.063, 8.142, 7.762], [5.089, 7.852, 8.897], [5.928, 1.905, 1.154], [3.38, 0.944, 10.201], [9.0, 1.301, 6.719], [0.326, 4.724, 3.761], [6.49, 9.598, 2.959], [0.694, 10.008, 4.896], [4.563, 8.489, 1.228], [7.548, 9.722, 0.463], [5.457, 3.552, 3.683], [8.154, 8.886, 5.368], [4.898, 4.935, 7.959], [5.949, 1.76, 8.546], [8.278, 3.346, 5.018], [0.827, 2.734, 5.99], [1.029, 4.43, 8.301], [3.154, 2.743, 7.579], [2.025, 8.861, 0.199], [2.942, 6.109, 10.318], [4.311, 5.815, 2.678], [8.414, 3.368, 2.274], [6.2, 1.001, 5.485]], "Hf": [[6.493, 6.452, 5.879], [10.297, 7.108, 6.24], [8.759, 2.014, 9.932], [2.796, 3.296, 2.055], [10.176, 4.948, 0.5], [7.232, 6.633, 2.494], [8.409, 4.619, 7.869], [1.163, 0.591, 7.973], [2.941, 5.431, 5.491], [1.338, 7.544, 2.697], [0.423, 0.751, 1.669]], "O": [[5.405, 6.884, 1.728], [3.51, 9.809, 0.508], [1.551, 5.005, 9.893], [1.99, 6.968, 6.377], [8.415, 8.699, 9.631], [3.786, 8.704, 7.949], [9.533, 3.53, 3.766], [9.873, 2.817, 1.227], [6.589, 5.6, 7.892], [3.062, 1.2, 8.5], [2.185, 1.896, 0.709], [1.255, 2.747, 7.8], [9.662, 1.072, 8.372], [8.969, 5.933, 9.491], [2.635, 2.131, 5.993], [0.073, 7.01, 0.814], [4.396, 6.189, 9.175], [1.566, 9.556, 6.691], [1.147, 4.717, 2.213], [7.38, 7.533, 4.271], [7.448, 2.855, 8.491], [7.185, 0.447, 9.356], [3.711, 4.342, 3.766], [4.793, 9.082, 2.905], [5.011, 1.652, 10.125], [9.873, 8.782, 5.016], [1.975, 8.967, 4.056], [2.189, 7.546, 9.45], [9.509, 3.109, 6.439], [0.015, 0.477, 3.474], [1.024, 9.247, 1.647], [0.215, 1.02, 5.939], [9.829, 3.696, 9.27], [7.627, 1.888, 5.772], [6.507, 0.339, 1.667], [3.603, 5.026, 1.2], [7.381, 2.815, 0.863], [1.214, 10.105, 9.686], [4.917, 7.924, 5.528], [4.793, 5.298, 6.188], [7.18, 3.127, 3.535], [8.531, 5.166, 1.881], [3.195, 6.819, 3.753], [7.578, 8.568, 1.932], [9.101, 0.368, 0.745], [10.33, 5.344, 7.256], [2.783, 4.583, 7.495], [2.912, 7.499, 1.275], [1.33, 4.2, 5.104], [6.918, 10.05, 4.586], [4.041, 10.214, 5.233], [5.73, 8.636, 10.319], [7.763, 4.844, 5.777], [8.297, 7.376, 6.518], [5.628, 0.58, 7.13], [6.234, 8.468, 7.657], [5.91, 5.4, 3.632], [8.313, 10.035, 6.774], [0.15, 7.913, 8.08], [0.228, 6.447, 4.105], [4.847, 3.154, 7.993], [5.086, 2.14, 4.739], [4.838, 2.811, 2.145], [2.474, 1.771, 3.328]]}}, "run_times": ["melt and quench on the learned potential PET-MAD-S 1.6 (with VASP's single points, to correct its pressure), 6 runs (100 to 103 atoms): 3,039 to 7,478 s each on 4 vCPUs (AMD EPYC, Intel Xeon).", "r²SCAN+rVV10 relaxation in VASP, 6 runs (100 to 103 atoms): 182 to 415 s each on 16 vCPUs (AMD EPYC, Intel Xeon).", "r²SCAN response to a field in VASP, 4 runs (103 atoms): 553 to 1,153 s each on 16 vCPUs (AMD EPYC, Intel Xeon).", "r²SCAN+rVV10 force constants in VASP, 4 runs (103 atoms): 524 to 856 s each on 16 vCPUs (AMD EPYC, Intel Xeon).", "r²SCAN+rVV10 elastic constants in VASP, 6 runs (100 to 103 atoms): 425 to 1,101 s each on 16 vCPUs (AMD EPYC, Intel Xeon).", "HSE06 levels in VASP, 4 runs (103 atoms): 104 to 202 s each on 16 vCPUs (AMD EPYC, Intel Xeon).", "r²SCAN optical spectrum in VASP, 4 runs (103 atoms): 601 to 761 s each on 16 vCPUs (AMD EPYC)."]}